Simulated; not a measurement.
{"formula": "BaPdPtSb2", "space_group": "I4/mmm", "property": "electric field gradients and quadrupole couplings", "method": {"name": "r²SCAN+rVV10", "program": "our DFT code", "known_error": "These runs use's own PAW data, which differ from the ground state's."}, "notes": ["The gradients are for atoms at rest. Vzz is the tensor's principal value of largest size. A coupling is the size of eQVzz/h, for the isotope's tabulated quadrupole moment Q (Stone, IAEA, INDC(NDS)-0833, 2021). A site's number counts its element's sites in the structure's order.", "Spin–orbit coupling is left out, which can move the gradients at and beside Pt and Sb. In our tests it moved some heavy elements' by next to nothing, and Bi's in Bi₂Se₃ by over half.", "We haven't compared a gradient at Pt with measurement, so the known error doesn't cover it."], "caution": "Some of these results are doubtful; see the notes after them.", "structure": {"cell": {"a": 4.718, "c": 21.84}, "sites": [["Ba", "4e", 0, 0, 0.1216], ["Pd", "4c", 0, 0.5, 0], ["Pt", "4e", 0, 0, 0.3081], ["Sb", "4d", 0, 0.5, 0.25], ["Sb", "4e", 0, 0, 0.4314]], "relaxed_in": "r²SCAN+rVV10", "starting_structure": "a calculated one, made by putting other elements into a structure from the Materials Project or the Crystallography Open Database and relaxing it with the learned potential PET-OMat"}, "values": {"sites": {"Ba": {"Vzz_1e21_V_per_m2": 2.64, "asymmetry": 0.0, "isotope": "137Ba", "quadrupole_coupling_size_MHz": 15.1, "highest_NQR_line_MHz": 7.53}, "Pd": {"Vzz_1e21_V_per_m2": 1.7, "asymmetry": 0.25, "isotope": "105Pd", "quadrupole_coupling_size_MHz": 27.1, "highest_NQR_line_MHz": 8.04}, "Pt": {"Vzz_1e21_V_per_m2": -3.72, "asymmetry": 0.0, "Vzz_axis": "along c (towards a neighbouring Sb)"}, "Sb1": {"Vzz_1e21_V_per_m2": -17.6, "asymmetry": 0.0, "isotope": "121Sb", "quadrupole_coupling_size_MHz": 232, "highest_NQR_line_MHz": 69.5}, "Sb2": {"Vzz_1e21_V_per_m2": 14.2, "asymmetry": 0.0, "isotope": "121Sb", "quadrupole_coupling_size_MHz": 186, "highest_NQR_line_MHz": 55.9}}}, "ground_state": {"method": "r²SCAN+rVV10", "program": "our DFT code", "energy_above_hull_meV_per_atom": 11, "magnetic_order": "none"}, "notes_on_the_results": {"notes": ["At Pt, a coarser mesh of k-points changes the gradient by 5%.", "By Löwdin's projections in our DFT code, Pt's d orbitals hold 9.08 electrons, and dxy + dx²−y² − (dxz + dyz)/2 − dz² is −0.07, with z along the axis of Vzz. These counts move charge from anions to cations, so they compare only between sites with like neighbours, and to about 0.03 electron. A positive imbalance makes Vzz more positive, but uneven p orbitals, which aren't counted, often outweigh it.", "The gradient at Pd and Pt is what is left of large parts that cancel. In our repeats of gradients over 0.3 × 10²¹ V/m² that passed our other checks, our DFT code's and VASP's sizes differed by over a quarter at 3 of 36 sites of Pd.", "At Ba, Pd, Sb1 and Sb2, a coarser mesh of k-points may change the gradient by up to a quarter, or by 0.04 × 10²¹ V/m² where it is small."]}, "run_times": {"this_property": ["Our DFT code, r²SCAN+rVV10 single point with electric field gradients (10 atoms, 1,728 k-points): 2.7 min on 4 vCPUs (Intel Xeon).", "Our DFT code, r²SCAN+rVV10 single point with electric field gradients on a coarser k-mesh as a check (10 atoms, 800 k-points): 2.2 min on 4 vCPUs (Intel Xeon).", "Our DFT code, r²SCAN+rVV10 single point (10 atoms, 512 k-points): 22 s on 16 vCPUs (AMD EPYC).", "Together these used 26 vCPU-minutes."]}}